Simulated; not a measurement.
{"formula": "CsEuCr2O8", "space_group": "P-3m1", "property": "band gap", "method": {"name": "HSE06, without phonons or spin–orbit coupling", "program": "dft", "known_error": "We have no test on trivalent europium, whose empty 4f level may set the gap, and in our tests on three chalcogenides of divalent europium, whose gaps start from 4f levels, HSE06 was 1 to 1.5 eV narrower than the measured gap."}, "notes": ["HSE06 with spin–orbit coupling isn't set up here for magnets.", "Spin–orbit coupling, which is left out, splits a partly filled f shell, and may change this gap markedly.", "The remaining notes are on the crystal's structure and ground state.", "r²SCAN puts Eu's filled 4f levels too high, which narrows the gap of a compound of divalent Eu or closes it, and its volume can be 5% too small. It also binds trivalent Eu too weakly, by about 0.6 eV for each Eu atom beyond its usual error, in our test against measurement.", "r²SCAN can choose the wrong magnetic order, or give one to a crystal that really has none."], "caution": "The crystal's structure or ground state is in some doubt; see the notes after the results.", "values": {"band_gap_eV": 3.35, "gap_type": "direct", "valence_top_at": "Γ", "conduction_bottom_at": "Γ", "least_direct_gap_eV": 3.35, "band_gap_with_spin_orbit_eV": null}, "structure": {"cell": {"a": 5.829, "c": 8.259}, "sites": [["Cs", "1a", 0, 0, 0], ["Eu", "1b", 0, 0, 0.5], ["Cr", "2d", "1/3", "2/3", 0.2635], ["O", "2d", "1/3", "2/3", 0.0702], ["O", "6i", 0.1786, 0.8214, 0.3287]], "relaxed_in": "r²SCAN", "starting_structure": "a guess, made by putting other elements into another crystal's structure, and relaxing or resizing it with learned potentials"}, "ground_state": {"method": "r²SCAN", "program": "dft", "energy_above_hull_meV_per_atom": 0, "band_gap_eV": 0.62, "magnetic_order": "ferromagnetic", "kind_of_order_is_decided_in_this_method": false}, "notes_on_the_results": {"notes": ["Both edges belong to the majority spin.", "The remaining notes are on the crystal's structure and ground state.", "Its Eu has a moment of about 6 μB, which marks it as trivalent, or nearly so. The real trivalent ion has no moment in its ground state, since its orbital moment, which is left out here, cancels its spin. r²SCAN also puts its one empty majority-spin 4f level at or just above the Fermi level, which closes any real gap or makes it far too narrow.", "The magnetic order is undecided, since the lowest states are too close to rank with confidence."]}, "run_times": {"this_property": ["HSE06 single point with band energies (12 atoms, 36 k-points, bands at 3 k-points, spin-polarised): 35 s on 16 vCPUs (Intel Xeon)."]}}